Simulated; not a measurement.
{"formula": "Y4Si2O7S3", "space_group": "I4_1/amd", "property": "point defect", "of": {"defect": "Si vacancy"}, "method": {"name": "r²SCAN supercell at one k-point, searched from several starting structures in PBEsol, corrected for its size, and set against HSE06's band edges", "program": "VASP 6.6.1, with our DFT code for the band edges and the permittivity, and pydefect 0.10.1 for the correction"}, "notes": ["Charges from +2 to −4 were calculated, in a supercell of 64 atoms whose images lie 10.7 Å apart. There, at one mean-value k-point, away from Γ, VASP relaxed 42 defect structures with PBEsol, and then, with r²SCAN, the best at each charge that the defect held. A relaxation stops, often at its first step in the second functional, once it is predicted to gain under 4 meV more in the first or 8 meV in the second, and that gain is counted. One that runs out of steps may have up to 50 meV left. The size correction (after Kumagai and Oba) uses a static permittivity of 16.4 to 19.5 by axis.", "The remaining notes are on the crystal's structure and ground state.", "The gap in r²SCAN is typically 20 to 30% too narrow, by our tests."], "caution": "Some of these results are doubtful; see the notes after them.", "structure": {"origin_choice": 2, "cell": {"a": 11.674, "c": 13.638}, "sites": [["Y", "16g", 0.1718, 0.4218, 0.875], ["Y", "16h", 0, 0.0136, 0.3409], ["Si", "16h", 0, 0.1249, 0.0961], ["O", "8e", 0, 0.25, 0.1482], ["O", "16h", 0, 0.0178, 0.1738], ["O", "32i", 0.1224, 0.1089, 0.0415], ["S", "4a", 0, 0.75, 0.125], ["S", "4b", 0, 0.25, 0.375], ["S", "16f", 0.3535, 0, 0]], "relaxed_in": "r²SCAN", "starting_structure": "a measured one from the Crystallography Open Database"}, "values": {"host_band_gap_eV": 3.53, "stable_charges": [0, -2, -4], "further_charges_may_be_stable": true, "transition_levels": [{"charges": "0/-2", "above_valence_band_eV": 0.77, "below_conduction_band_eV": 2.76}, {"charges": "-2/-4", "above_valence_band_eV": 1.62, "below_conduction_band_eV": 1.91}], "formation_energy_with_fermi_level_at_valence_band_top_eV": {"+2": 5.97, "0": 5.17, "-2": 6.72, "-4": 9.96}, "formation_energy_with_fermi_level_in_mid_gap_eV": 2.9, "growth_for_these_energies": {"favours_the_defect": "most", "chemical_potentials_from_elements_at_0_K_eV": {"Si": -3.62}, "in_equilibrium_with": ["elemental S", "solid Y₂S₃ (structure by analogy)", "solid Y₂SiO₄S (structure by analogy)"]}, "opposite_growth": {"chemical_potentials_from_elements_at_0_K_eV": {"Si": 0.0}, "in_equilibrium_with": ["elemental Si"], "adds_to_formation_energy_eV": 3.62}}, "ground_state": {"method": "r²SCAN", "program": "our DFT code", "energy_above_hull_meV_per_atom": 0, "magnetic_order": "none"}, "notes_on_the_results": {"notes": ["Aligned by the mean electrostatic potential, HSE06's valence-band top lies 0.43 eV below r²SCAN's, and its conduction-band bottom 0.13 eV above r²SCAN's, whose gap is 2.97 eV with the supercell's settings. Unless it is said below, a deep level stays put while those edges move, so its depth changes by that edge's shift.", "The level (0/−2) is where those two charges cross, but the charge −1 may be stable between them, since its hole might trap itself in so polar a crystal, and no distortion that would trap it was calculated. The charge of 0 may not be stable at all, since the state at a charge of −1 may lie lower. The level (−2/−4) takes more than one electron at once (negative U), and there the charge −3 lies 0.11 eV higher with its hole self-trapped (and its self-interaction taken out). No positive state was found to be stable in the gap (though the crossing (+2/0) lies only 0.40 eV inside the valence band).", "At a charge of −4, its 4 nearest O (at first 1.63 Å away) move by 0.1 to 0.3 Å outwards. At a charge of −2, its 4 nearest O (at first 1.63 Å away) move by 0.1 to 0.8 Å outwards, and two S have formed a bond of 2.12 Å. At a charge of 0, one O atom nearby moves 1.9 Å, and then has 1 S at 1.69 Å, while one other O atom moves 1.5 Å away from the site, and 4 atoms have between them formed 2 O–S bonds of 1.70 Å.", "At a charge of +2 it or the atoms near it can rearrange, but the best such structure that was found misses being stable by 0.80 eV where it comes nearest: one S atom nearby moves 3.3 Å, into the empty site, and then has 1 O at 1.63 Å, and 6 atoms have between them formed 2 O–S bonds of 1.63 Å and 1 S–S bond of 2.17 Å.", "The following capture's numbers are only for information, and aren't settled, since one of its two states is never stable. At a charge of −3 the defect can capture an electron from the conduction-band bottom, which frees 2.02 eV. The atoms then move, by 3.0 amu^½ Å in mass-weighted distance, and give 0.83 eV to phonons, so the emission peaks at 1.19 eV. Of that relaxation, 0.34 eV is the correction for the cell's size, mostly for the ions' polarisation beyond it. The motion and its forces are only those within the cell. By the forces that set off that motion, the phonons' mean energy is 51 meV, and so the Huang–Rhys factor is 16. That makes the band 0.49 eV wide at half its height in the cold, and 0.56 eV at 300 K. The two states' parabolas cross 0.42 eV up, which is the classical barrier to capture without light. Any error in HSE06's gap passes into these energies. This capture is at the level (−3/−4), 1.51 eV above the valence-band top and 2.02 eV below the conduction-band bottom. That isn't among the levels above, since the state at a charge of −3 misses being stable by 0.11 eV where it comes nearest. In that state the hole traps itself. 72% of its orbital is on one S. The S's 5 bonds to Y, of 2.83 to 3.62 Å, lengthen by between 0.04 and 0.14 Å.", "At a charge of +2 and 0 at least one starting structure didn't settle, or rearranged the whole cell, and is left out. At a charge of −2 or above, the vacancy's holes can bond the anions around it in many ways. So further starting structures brought those anions together, or moved one towards the empty site. The most promising new structures, if any, were also relaxed in r²SCAN, and count where it finds them clearly lower. A still lower one isn't ruled out. At a charge of +1, r²SCAN's own state would be stable. It is left out, since this method can't put a further hole's energy on the same footing as the trapped first one's, so the defect may well turn positive.", "These further numbers aren't settled. States at a charge of +1 and −1 aren't counted, since this method can't put a further, loosely held hole on the same footing as the trapped first one. If they are counted, then by r²SCAN's own states, at +2, +1, 0, −1, −2, −3 and −4, without the trapped one, the metastable (−1/−2) lies 0.01 eV above the valence-band top, and (+1/0) lies 0.33 eV above the valence-band top.", "With the Fermi level at the valence-band top, S on Si's site and a distant vacancy of S together cost 4.9 eV less, so there this vacancy may turn into such a pair.", "With the Fermi level at the valence-band top, the formation energy is 8.45 eV at a charge of −3. By these runs that charge is never stable.", "O₂ is taken as no richer than at 1000 K and 1 bar, and all else is at 0 K. With the Fermi level less than 1.04 eV below the conduction-band bottom its energy is below zero, so it would form until it had pushed the Fermi level back.", "The size correction reaches 2.6 eV, so the energy at a charge of −4 is less sure. Only the nearest neighbours are listed, so longer bonds may be left out. HSE06 often makes so wide a gap too narrow, by a few tenths of an eV or, in the widest, by over 2 eV, so levels may lie further from one edge or both than is given, and one just inside the true gap may be missed. The edges' error also passes into the formation energies of charged states, and of those with a shallow or localised carrier."], "on_the_method": {"known_error": "This sort of defect wasn't checked systematically, but donors' levels deeper than 0.1 eV were 0.4 eV from measured ones on average, and anion vacancies' 0.6 eV; formation energies were 0.5 eV off for Schottky and Frenkel pairs, nearly all in halides, and a like calculation of neutral oxygen vacancies was 0.8 eV off."}}, "run_times": {"this_property": ["Our DFT code, r²SCAN single point (64 atoms, 16 k-points): 24 s on 4 vCPUs (Intel Xeon 6975P-C).", "Our DFT code, HSE06 single point with band energies (64 atoms, 16 k-points, bands at 1 k-point): 4.5 min on 32 vCPUs (AMD EPYC).", "Our DFT code, r²SCAN single point with band energies (64 atoms, 3×3×3 k-mesh, bands at 4 k-points): 14 s on 16 vCPUs (AMD EPYC).", "Our DFT code, r²SCAN DFPT Γ-point phonons, permittivity and Born charges with their ground state (64 atoms, 16 k-points, further k-points of its own for the field's response): 3.7 min on 16 vCPUs (AMD EPYC).", "pydefect, finite-size charge corrections, 45 runs: 2 to 4 s each on 4 vCPUs, summing to 1.8 min.", "Its runs, timed or not, include those on the perfect crystal, and any on an element, but not those behind its hull of competing phases."]}}